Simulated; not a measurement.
{"what": "The least recoil energy that knocks AlH off a surface, as in sputtering and in the ion step of plasma atomic layer etching", "surface": "bare Al(111), then modified (added H: 6 in the cell, or 7.3 per nm²)", "kick": "It's given to the group AlH, led by its Al, along the outward normal.", "series": "Other records change the material, its ending, the modifier, its coverage, the kicked atoms or the angle.", "method": "Born–Oppenheimer molecular dynamics in plane-wave PAW DFT, with r²SCAN in VASP, a cutoff of 400 eV and no dipole correction. It has a shifted 2×2 mesh, Gaussian smearing of 0.2 eV, whose free energy it follows, and the PAW files Al and H.", "search": "The kicked atoms are given one common velocity, and the rest start still, at 0 K. Velocity Verlet moves them on VASP's forces, with no thermostat and a time step that keeps each move under about 0.1 Å. As bonds stretch, the electrons are solved again from spin-polarised starts, and a lower state is taken. A trial near the threshold then goes back to about where that state became the lower. The energy that it still gains is added to the outward motion of the kicked atoms and their ligands. A trial ends once the leading atom has turned back, or has come clear, with whatever it carries, by 2.5 Å more than the covalent radii's sum and at least 4 Å, or by 0.8 Å less once it's over the whole slab and pulled by under 0.2 eV/Å. One that does neither in 1.6 ps or 700 steps, or that nears the slab's next image, counts as not leaving. One that is clear counts as leaving if it has energy to spare. That is its kinetic energy along the normal, less the binding that remains and the numerical drift of the total energy, of which a hot molecule, or one with atoms that weren't kicked, is charged only its rise's share. The binding comes from the slab and the fragment calculated apart, each neutral and as it stands. Kicks are tried until one that takes it off and one that doesn't lie within 6%. That assumes that a stronger kick never does less, which can fail where the atom runs into others or can take them with it. Where that seemed likely, a weaker kick was tried too.", "limits": "This is one site and one direction, and counts only the first flight. What leaves is taken to be neutral, and the electrons stay in their lowest state that was found. Their total spin is free to change, which a real flight may be too quick for, and would then cost more. There are no vibrations, which would spread the threshold, and no spin–orbit coupling, which would lower it for a heavy open-shell atom. It isn't the ion energy at which sputtering begins, since an ion passes on only part of its energy, and that has to be turned outwards.", "check_against_measurements": "Three thresholds in r²SCAN were checked against electron-beam damage. A threshold's largest part is the energy to free an atom, which was checked by 24 elements' cohesive energies, without zero-point or spin–orbit terms. In r²SCAN those are a mean of 0.36 eV (6%) off, and the differences between elements 0.51 eV (25%), of which 94% have the right sign. The three thresholds meet the marks that were set beforehand, but those differences miss theirs, of 20%, so a comparison between elemental solids is rough. Al's own cohesive energy is 3.61 eV, 6.5% over the measured one (Kittel, 2005). Its bonds to other elements weren't checked.", "slab": "Al₆₀H₆, over 83 Å². The slab was cut from the bulk crystal, with 5 atomic layers. The lowest 2 are held at the bulk's places. The modified layer is the lowest, in r²SCAN+rVV10 in our DFT code, of those that learned potentials proposed after 11,744 trial structures. A plasma leaves a layer that is less ordered, and often thicker. Its lattice is r²SCAN+rVV10's, from our DFT code. Its free atoms were relaxed in r²SCAN in VASP, to a largest force of 0.03 eV/Å.", "threshold_in_r²SCAN": {"eV": 3.96, "between_eV": [3.76, 3.967], "found": "where the spare energy vanishes, by interpolation", "the_Al_leaves_just_above_it_as": "AlH₄"}, "doubts": ["Some of these results are doubtful; see the notes after them."], "the_kicked_atoms": {"about": "In r²SCAN, before the kick. Bonds are judged by distance, up to 1.25 times the covalent radii's sum, but none is counted between a compound's cations, and only one for an H on a non-metal. Bader's charges scatter by about 0.1 e between like atoms.", "kicked_mass_Da": 28.0, "depth_of_the_Al_under_the_highest_atom_Å": 1.58, "bonds_to_the_rest_Å": {"Al–Al": [3.02, 3.02], "Al–H": [1.65, 1.66, 1.66]}, "bonds_within_the_group_Å": {"Al–H": [1.58]}, "Bader_charges_e": {"the_kicked_Al": 2.17, "the_whole_group": 1.48, "mean_of_the_atoms_that_hold_it": {"Al": 0.62, "H": -0.82}}}, "frozen_removal_energy": {"about": "The energy to take the kicked atoms far away with every atom frozen, theirs and the slab's, as single points on the r²SCAN structure. The slab and the free atoms are each neutral, and each the lowest that a few starting spins led to. The other methods start from r²SCAN's electronic states, and only rVV10 has long-range dispersion. Nothing relaxes, so it's more than a desorption energy.", "eV": {"r²SCAN": 4.77, "r²SCAN+rVV10": 4.88, "PBEsol": 4.58, "RPBE": 4.09}, "the_methods": "agree that it costs energy", "spread_eV": 0.78, "spread_%_of_r²SCAN's": 16.4, "moments_in_r²SCAN_μB": {"free AlH": 0, "the slab that is left": 0.02}}, "trials_in_r²SCAN": [{"kick_eV": 3.76, "outcome": "AlH₄ comes clear, but would fall back", "after_fs": 98, "steps_calculated": 56, "highest_rise_of_the_group's_centre_Å": 2.85, "kinetic_energy_along_the_normal_eV": 0.53, "binding_that_remains_eV": 0.63, "spare_eV": -0.13, "gained_by_changes_of_spin_state_eV": 0.03, "drift_of_the_total_energy_%_of_the_kick": 1.6}, {"kick_eV": 3.967, "outcome": "AlH₄ leaves", "after_fs": 95, "steps_calculated": 55, "highest_rise_of_the_group's_centre_Å": 2.94, "kinetic_energy_along_the_normal_eV": 0.71, "binding_that_remains_eV": 0.67, "spare_eV": 0.01, "gained_by_changes_of_spin_state_eV": 0.04, "drift_of_the_total_energy_%_of_the_kick": 1.4}, {"kick_eV": 4.185, "outcome": "AlH₄ leaves", "after_fs": 88, "steps_calculated": 57, "highest_rise_of_the_group's_centre_Å": 2.95, "kinetic_energy_along_the_normal_eV": 0.94, "binding_that_remains_eV": 0.68, "spare_eV": 0.24, "gained_by_changes_of_spin_state_eV": 0.03, "drift_of_the_total_energy_%_of_the_kick": 0.9}, {"kick_eV": 6.975, "outcome": "AlH₄ leaves", "after_fs": 42, "steps_calculated": 38, "highest_rise_of_the_group's_centre_Å": 2.24, "kinetic_energy_along_the_normal_eV": 3.7, "binding_that_remains_eV": 0.42, "spare_eV": 3.23, "drift_of_the_total_energy_%_of_the_kick": 1.0}], "the_slowest_flight_that_left": {"about": "In r²SCAN, after the kick of 3.967 eV. The rise, the kinetic energy and the pull are along the normal, for the centre of mass of the kicked atoms with any ligands that hung on them, less any that have broken away. Their moment is that within the PAW spheres, which hold only part of it.", "columns": ["fs", "rise_Å", "kinetic_energy_eV", "the_cell's_potential_energy_eV", "pull_back_eV_per_Å", "moment_μB"], "rows": [[10.15, 0.51, 3.24, 0.45, 2.11, 0.0], [21.87, 1.02, 2.13, 1.35, 2.91, 0.0], [37.5, 1.52, 1.23, 2.16, -0.37, 0.0], [55.28, 2.04, 1.26, 2.63, -0.13, 0.0], [72.87, 2.51, 0.66, 3.01, 1.11, 0.0]], "hardest_pull_eV_per_Å": 2.99, "at_a_rise_of_Å": 1.08, "as_AlH₄_comes_clear": {"angle_from_the_normal_deg": 1, "kinetic_energy_of_its_sideways_motion_eV": 0.0, "kinetic_energy_of_its_rotation_and_vibration_eV": 0.17, "kinetic_energy_of_the_slab_eV": 0.1, "largest_move_of_an_atom_of_the_slab_Å": 0.22}}, "tests_of_the_method": {"The frozen removal energy in r²SCAN on a shifted 4×4 mesh": {"eV": 4.78, "difference_eV": 0.01, "difference_%": 0.3}}, "structure": {"about": "In Å, with atoms counted from 0.", "cell": [[9.77, 0.0, 0.0], [-4.885, 8.461, 0.0], [0.0, 0.0, 27.5]], "symbols": ["Al", "Al", "Al", "Al", "Al", "Al", "Al", "Al", "Al", "Al", "Al", "Al", "Al", "Al", "Al", "Al", "Al", "Al", "Al", "Al", "Al", "Al", "Al", "Al", "Al", "Al", "Al", "Al", "Al", "Al", "Al", "Al", "Al", "Al", "Al", "Al", "Al", "Al", "Al", "Al", "Al", "Al", "Al", "Al", "Al", "Al", "Al", "Al", "Al", "Al", "Al", "Al", "Al", "Al", "Al", "Al", "Al", "Al", "Al", "Al", "H", "H", "H", "H", "H", "H"], "positions": [[-1.628, 2.82, 2.0], [-1.628, 5.64, 2.0], [-4.071, 7.051, 2.0], [0.814, 1.41, 2.0], [0.814, 4.23, 2.0], [3.256, 0.0, 2.0], [3.256, 2.82, 2.0], [3.256, 5.64, 2.0], [0.814, 7.051, 2.0], [5.699, 1.41, 2.0], [5.699, 4.23, 2.0], [8.141, 0.0, 2.0], [-0.814, 1.41, 4.303], [-0.814, 4.23, 4.303], [-3.256, 5.64, 4.303], [1.628, 0.0, 4.303], [1.628, 2.82, 4.303], [-0.814, 7.051, 4.303], [4.071, 1.41, 4.303], [4.071, 4.23, 4.303], [1.628, 5.64, 4.303], [6.513, 0.0, 4.303], [6.513, 2.82, 4.303], [4.071, 7.051, 4.303], [-0.007, -0.001, 6.704], [-0.004, 2.804, 6.677], [-2.456, 4.203, 6.65], [-2.46, 7.043, 6.634], [2.426, 1.403, 6.694], [-0.009, 5.6, 6.672], [4.851, -0.007, 6.671], [4.847, 2.808, 6.682], [2.427, 4.225, 6.672], [2.433, 7.036, 6.681], [7.318, 1.399, 6.657], [4.859, 5.634, 6.665], [-4.046, 7.055, 9.038], [0.835, 1.415, 9.092], [-1.622, 2.813, 9.003], [-1.636, 5.655, 9.019], [3.232, 0.001, 9.102], [0.819, 4.212, 9.073], [0.791, 7.054, 9.005], [5.712, 1.426, 9.003], [3.238, 2.831, 9.091], [3.218, 5.613, 9.073], [8.143, 0.006, 9.011], [5.71, 4.242, 8.992], [-3.28, 5.626, 11.475], [2.435, -1.434, 14.025], [-0.857, 1.413, 11.327], [-0.828, 4.227, 11.291], [-0.805, 7.057, 11.475], [1.58, 0.081, 11.555], [1.611, 5.627, 11.371], [6.494, 0.009, 11.362], [4.096, 1.445, 11.338], [4.071, 4.244, 11.368], [4.057, 7.074, 11.28], [6.514, 2.831, 11.36], [1.566, -0.181, 13.382], [2.589, 1.421, 12.196], [2.58, 4.472, 12.325], [2.479, -1.428, 15.608], [1.715, -2.755, 13.333], [3.943, -1.364, 13.327]], "held_atoms": [0, 1, 2, 3, 4, 5, 6, 7, 8, 9, 10, 11, 12, 13, 14, 15, 16, 17, 18, 19, 20, 21, 22, 23], "kicked_atoms": [49, 63], "direction_of_the_kick": [0, 0, 1], "moves_of_over_0.2_Å_by_the_end_of_the_trial_at_3.967_eV": {"Al 48": [0.01, 0.08, 0.19], "Al 49": [0.0, 0.02, 2.94], "Al 53": [0.06, -0.09, 0.19], "H 60": [0.17, -0.27, 2.51], "H 61": [-0.03, -0.08, 0.2], "H 63": [-0.53, 0.25, 2.93], "H 64": [-0.09, -0.04, 3.5], "H 65": [0.03, 0.08, 3.7]}}, "notes_on_the_results": {"doubts": ["At 3.76 eV much binding remained where the trajectory stopped, 0.63 eV (17% of the kick). That usually means that the fragment still shares charge with the slab, which r²SCAN exaggerates. Any further loss to the slab is neglected.", "At 3.967 eV much binding remained where the trajectory stopped, 0.67 eV (17% of the kick). That usually means that the fragment still shares charge with the slab, which r²SCAN exaggerates. Any further loss to the slab is neglected."]}, "run_times": ["r²SCAN relaxation in VASP (66 atoms): 701 s on 32 vCPUs (AMD EPYC).", "single point in VASP (r²SCAN), 8 runs (61 to 66 atoms): 212 to 683 s each on 32 vCPUs (AMD EPYC, Intel Xeon).", "single points of a free atom or molecule in VASP, in several spin states (r²SCAN), 5 runs (2 to 5 atoms): 32 to 115 s each on 16 vCPUs (AMD EPYC).", "a leg of a r²SCAN trajectory in VASP, 5 runs (66 atoms): 1,323 to 5,281 s each on 32 vCPUs (AMD EPYC, Intel Xeon).", "single points in VASP (r²SCAN, r²SCAN+rVV10, PBEsol, RPBE), 2 runs (64 to 66 atoms): 237 to 409 s each on 32 vCPUs (AMD EPYC, Intel Xeon).", "single points of a free atom or molecule in VASP, in several spin states (r²SCAN, r²SCAN+rVV10, PBEsol, RPBE) (2 atoms): 47 s on 16 vCPUs (AMD EPYC).", "r²SCAN single point in VASP, with Bader's charges by critic2 (66 atoms): 322 s on 32 vCPUs (AMD EPYC)."]}